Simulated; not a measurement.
{"formula": "NO3Br", "space_group": "P2_12_12_1", "property": "Raman spectrum", "method": {"name": "harmonic modes at Γ, from force constants by displacements in r²SCAN+rVV10, and Born charges and Raman tensors by perturbation theory in r²SCAN, with Placzek's formula for a powder's areas at 532 nm and 300 K, off resonance", "program": "The DFT code, with our own scripts for the modes, their symmetries and their areas", "known_error": "In our tests on 40 insulators, half of 110 measured Raman lines were met within 1.4%, and nine in ten within 7%; the line of largest area was the one that is measured strongest in 8 of 10 crystals (whose spectra we took from memory), and no efficiency was set against a measured one."}, "notes": ["Strongest means of largest area. Widths aren't calculated, and a narrow line may stand taller.", "Only a few kinds of bond are examined in naming a mode's motion, so it may also stretch others.", "Stability away from Γ wasn't calculated.", "The remaining notes are on the crystal's structure and ground state.", "The gap in r²SCAN+rVV10 is typically 20 to 30% too narrow, by our tests."], "caution": "Some of these results are doubtful; see the notes after them.", "structure": {"cell": {"a": 4.078, "b": 6.507, "c": 11.492}, "sites": [["N", "4a", 0.1722, 0.0131, 0.4719], ["Br", "4a", 0.2394, 0.0202, 0.2308], ["O", "4a", 0.0287, 0.0745, 0.5618], ["O", "4a", 0.0319, 0.0945, 0.3768], ["O", "4a", 0.0988, 0.1008, 0.9669]], "relaxed_in": "r²SCAN+rVV10", "starting_structure": "a calculated one from the Materials Project"}, "values": {"lines_allowed_by_symmetry": 57, "strongest_line_cm-1": 207, "strongest_line_percent_of_area": 35, "strongest_line_efficiency_1e-9_per_cm_per_sr": 2800, "total_efficiency_1e-9_per_cm_per_sr": 8100, "lines": [{"frequency_cm-1": 29, "symmetry": "A", "area_percent_of_strongest": null, "kinetic_energy_and_motion": "Br 60%, O 32%"}, {"frequency_cm-1": 42, "symmetry": "A", "area_percent_of_strongest": null, "kinetic_energy_and_motion": "Br 81%, O 17%"}, {"frequency_cm-1": 53, "symmetry": "B1", "area_percent_of_strongest": "<1", "kinetic_energy_and_motion": "Br 67%, O 28%"}, {"frequency_cm-1": 64, "symmetry": "A", "area_percent_of_strongest": 33, "kinetic_energy_and_motion": "Br 53%, O 39%"}, {"frequency_cm-1": 65, "symmetry": "B1", "area_percent_of_strongest": "<1", "kinetic_energy_and_motion": "O 60%, Br 24%, N 16%; shifts NO₃ groups"}, {"frequency_cm-1": 67, "symmetry": "B2", "area_percent_of_strongest": "<1", "kinetic_energy_and_motion": "Br 67%, O 26%"}, {"frequency_cm-1": 82, "symmetry": "A", "area_percent_of_strongest": 5, "kinetic_energy_and_motion": "O 52%, Br 35%"}, {"frequency_cm-1": 89, "symmetry": "B3", "area_percent_of_strongest": "<1", "kinetic_energy_and_motion": "Br 64%, O 28%"}, {"frequency_cm-1": 90, "symmetry": "B1", "area_percent_of_strongest": "<1", "kinetic_energy_and_motion": "Br 77%, O 22%"}, {"frequency_cm-1": 110, "symmetry": "A", "area_percent_of_strongest": 64, "kinetic_energy_and_motion": "O 81%; shifts NO₃ groups"}, {"frequency_cm-1": 115, "symmetry": "B2", "area_percent_of_strongest": "<1", "kinetic_energy_and_motion": "O 84%; turns NO₃ groups"}, {"frequency_cm-1": 120, "symmetry": "B1", "area_percent_of_strongest": "<1", "kinetic_energy_and_motion": "O 73%, N 16%; shifts NO₃ groups"}, {"frequency_cm-1": 120, "symmetry": "B3", "area_percent_of_strongest": "<1", "kinetic_energy_and_motion": "O 86%; turns NO₃ groups"}, {"frequency_cm-1": 132, "symmetry": "A", "area_percent_of_strongest": 13, "kinetic_energy_and_motion": "O 95%; turns NO₃ groups"}, {"frequency_cm-1": 136, "symmetry": "B1", "area_percent_of_strongest": "<1", "kinetic_energy_and_motion": "O 99%; turns NO₃ groups"}, {"frequency_cm-1": 139, "symmetry": "B3", "area_percent_of_strongest": "<1", "kinetic_energy_and_motion": "O 98%; turns NO₃ groups"}, {"frequency_cm-1": 148, "symmetry": "B2", "area_percent_of_strongest": "<1", "kinetic_energy_and_motion": "O 65%, Br 32%; turns NO₃ groups"}, {"frequency_cm-1": 161, "symmetry": "B3", "area_percent_of_strongest": "<1", "kinetic_energy_and_motion": "Br 55%, O 37%"}, {"frequency_cm-1": 161, "symmetry": "B2", "area_percent_of_strongest": "<1", "kinetic_energy_and_motion": "O 59%, Br 37%"}, {"frequency_cm-1": 187, "symmetry": "B2", "area_percent_of_strongest": "<1", "kinetic_energy_and_motion": "O 52%, Br 35%"}, {"frequency_cm-1": 199, "symmetry": "B3", "area_percent_of_strongest": "<1", "kinetic_energy_and_motion": "O 55%, Br 35%"}, {"frequency_cm-1": 205, "symmetry": "B3", "area_percent_of_strongest": "<1", "kinetic_energy_and_motion": "O 51%, Br 35%"}, {"frequency_cm-1": 207, "symmetry": "B2", "area_percent_of_strongest": "<1", "kinetic_energy_and_motion": "O 59%, Br 29%"}, {"frequency_cm-1": 207, "symmetry": "A", "area_percent_of_strongest": 100, "kinetic_energy_and_motion": "O 57%, Br 33%; shifts NO₃ groups"}, {"frequency_cm-1": 208, "symmetry": "B1", "area_percent_of_strongest": "<1", "kinetic_energy_and_motion": "O 57%, Br 33%; shifts NO₃ groups"}, {"frequency_cm-1": 225, "symmetry": "B2", "area_percent_of_strongest": "<1", "kinetic_energy_and_motion": "O 62%, Br 27%"}, {"frequency_cm-1": 233, "symmetry": "B3", "area_percent_of_strongest": "<1", "kinetic_energy_and_motion": "O 55%, Br 36%"}, {"frequency_cm-1": 236, "symmetry": "A", "area_percent_of_strongest": 2, "kinetic_energy_and_motion": "O 81%, Br 18%; turns NO₃ groups"}, {"frequency_cm-1": 239, "symmetry": "B1", "area_percent_of_strongest": "<1", "kinetic_energy_and_motion": "O 83%, Br 16%; turns NO₃ groups"}, {"frequency_cm-1": 315, "symmetry": "B1", "area_percent_of_strongest": "<1", "kinetic_energy_and_motion": "O 84%; turns NO₃ groups"}, {"frequency_cm-1": 317, "symmetry": "A", "area_percent_of_strongest": 18, "kinetic_energy_and_motion": "O 84%; turns NO₃ groups"}, {"frequency_cm-1": 406, "symmetry": "B2", "area_percent_of_strongest": "<1", "kinetic_energy_and_motion": "O 87%; turns NO₃ groups"}, {"frequency_cm-1": 407, "symmetry": "B3", "area_percent_of_strongest": "<1", "kinetic_energy_and_motion": "O 86%; turns NO₃ groups"}, {"frequency_cm-1": 691, "symmetry": "B2", "area_percent_of_strongest": "<1", "kinetic_energy_and_motion": "O 98%; bends NO₃ groups"}, {"frequency_cm-1": 692, "symmetry": "B3", "area_percent_of_strongest": "<1", "kinetic_energy_and_motion": "O 98%; bends NO₃ groups"}, {"frequency_cm-1": 707, "symmetry": "B1", "area_percent_of_strongest": "<1", "kinetic_energy_and_motion": "O 99%; bends NO₃ groups"}, {"frequency_cm-1": 708, "symmetry": "A", "area_percent_of_strongest": 5, "kinetic_energy_and_motion": "O 99%; bends NO₃ groups"}, {"frequency_cm-1": 741, "symmetry": "B2", "area_percent_of_strongest": "<1", "kinetic_energy_and_motion": "N 75%, O 25%; bends NO₃ groups"}, {"frequency_cm-1": 742, "symmetry": "B3", "area_percent_of_strongest": "<1", "kinetic_energy_and_motion": "N 77%, O 23%; bends NO₃ groups"}, {"frequency_cm-1": 742, "symmetry": "B1", "area_percent_of_strongest": "<1", "kinetic_energy_and_motion": "N 76%, O 24%; bends NO₃ groups"}, {"frequency_cm-1": 743, "symmetry": "A", "area_percent_of_strongest": 1, "kinetic_energy_and_motion": "N 77%, O 23%; bends NO₃ groups"}, {"frequency_cm-1": 764, "symmetry": "A", "area_percent_of_strongest": 28, "kinetic_energy_and_motion": "O 93%; bends NO₃ groups"}, {"frequency_cm-1": 764, "symmetry": "B1", "area_percent_of_strongest": "<1", "kinetic_energy_and_motion": "O 92%; bends NO₃ groups"}, {"frequency_cm-1": 772, "symmetry": "B2", "area_percent_of_strongest": "<1", "kinetic_energy_and_motion": "O 94%; bends NO₃ groups"}, {"frequency_cm-1": 773, "symmetry": "B3", "area_percent_of_strongest": "<1", "kinetic_energy_and_motion": "O 95%; bends NO₃ groups"}, {"frequency_cm-1": 927, "symmetry": "A", "area_percent_of_strongest": "<1", "kinetic_energy_and_motion": "O 58%, N 41%; stretches N–O"}, {"frequency_cm-1": 931, "symmetry": "B1", "area_percent_of_strongest": "<1", "kinetic_energy_and_motion": "O 60%, N 39%; stretches N–O"}, {"frequency_cm-1": 953, "symmetry": "B2", "area_percent_of_strongest": "<1", "kinetic_energy_and_motion": "O 77%, N 23%; stretches N–O"}, {"frequency_cm-1": 954, "symmetry": "B3", "area_percent_of_strongest": "<1", "kinetic_energy_and_motion": "O 75%, N 25%; stretches N–O"}, {"frequency_cm-1": 1174, "symmetry": "A", "area_percent_of_strongest": 13, "kinetic_energy_and_motion": "O 52%, N 47%; stretches N–O"}, {"frequency_cm-1": 1183, "symmetry": "B1", "area_percent_of_strongest": "<1", "kinetic_energy_and_motion": "O 50%, N 49%; stretches N–O antisymmetrically"}, {"frequency_cm-1": 1241, "symmetry": "B3", "area_percent_of_strongest": "<1", "kinetic_energy_and_motion": "N 56%, O 44%; stretches N–O antisymmetrically"}, {"frequency_cm-1": 1297, "symmetry": "B2", "area_percent_of_strongest": "<1", "kinetic_energy_and_motion": "N 57%, O 43%; stretches N–O antisymmetrically"}, {"frequency_cm-1": 1572, "symmetry": "B2", "area_percent_of_strongest": "<1", "kinetic_energy_and_motion": "N 65%, O 35%; stretches N–O antisymmetrically"}, {"frequency_cm-1": 1586, "symmetry": "B1", "area_percent_of_strongest": "<1", "kinetic_energy_and_motion": "N 65%, O 35%; stretches N–O antisymmetrically"}, {"frequency_cm-1": 1590, "symmetry": "B3", "area_percent_of_strongest": "<1", "kinetic_energy_and_motion": "N 64%, O 36%; stretches N–O antisymmetrically"}, {"frequency_cm-1": 1601, "symmetry": "A", "area_percent_of_strongest": 3, "kinetic_energy_and_motion": "N 65%, O 35%; stretches N–O antisymmetrically"}], "optical_modes_by_where_symmetry_allows_them": {"Raman": "15A", "Raman and infrared": "14B1 + 14B2 + 14B3"}, "mean_electronic_permittivity": 3.52}, "ground_state": {"method": "r²SCAN+rVV10", "program": "dft", "energy_above_hull_meV_per_atom": 39, "magnetic_order": "none"}, "notes_on_the_results": {"notes": ["Its lines under 50 cm⁻¹ aren't counted among the strongest, in the shares or in the efficiencies. They lie close to the laser's own line, and their areas go nearly as the inverse square of an unsure frequency. As calculated, and in percent of the strongest line above 50 cm⁻¹, those areas are under 1 at 29 and 70 at 42 cm⁻¹.", "In the vibration at 207 cm⁻¹, with the largest move of an atom taken as 0.1 Å, the first-order changes of length include −0.03 to +0.03 Å for N–O (1.19 to 1.34 Å long, and changing most at 1.34) and −0.11 to +0.09 Å for Br–O (1.94 to 2.25 Å long, and changing most at 1.94).", "For the three strongest lines above 50 cm⁻¹, the sites with at least 15% of the kinetic energy are: Br (33%), O3 (22%) and O1 (22%) in the A line at 207 cm⁻¹; O1 (45%) and O2 (24%) in the A line at 110 cm⁻¹; Br (53%) and O2 (25%) in the A line at 64 cm⁻¹. An element's sites are numbered in the structure's order.", "With a least direct gap of only 2.50 eV in r²SCAN+rVV10, the Raman strengths are rough, and in our test a gap of 1.2 eV gave ZnO the wrong strongest line. They grow fast as a gap narrows, so any error in the gap shows in them, and a laser of 2.33 eV that is near the real gap, or above it, gives other strengths, by resonance.", "Polar modes are given at their transverse frequencies, with only the Raman area that is scattered within about 15 cm⁻¹ of those. Their longitudinal and oblique waves scatter at other frequencies, up to 1607 cm⁻¹, and are left out of the lines, the total and the shares."]}, "run_times": {"this_property": ["r²SCAN+rVV10 finite-difference Γ-point phonons with their ground state (20 atoms, 60 k-points): 2.6 min on 16 vCPUs (Intel Xeon).", "r²SCAN DFPT permittivity and Born charges with their ground state (20 atoms, 60 k-points, further k-points of its own for the field's response): 63 s on 16 vCPUs (AMD EPYC).", "r²SCAN DFPT Raman tensors and χ⁽²⁾ with their ground state (20 atoms, 48 k-points, 120-point k-mesh for the density and further k-points of its own for the field's response): 2.8 min on 16 vCPUs (Intel Xeon).", "Together these used 1.7 vCPU-hours."]}}